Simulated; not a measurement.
{"reaction": "[Fe(H₂O)₆]³⁺ + P₂O₇⁴⁻ ⇌ [Fe(HP₂O₇)(OH)(H₂O)₃]⁻ + 2 H₂O", "what": "Binding of P₂O₇⁴⁻, to give Fe(III) with 1 × pyrophosphate, at a net charge of −1", "ligand": {"name": "pyrophosphate", "as_a_neutral_molecule": "H₄P₂O₇", "SMILES_without_its_movable_protons,_and_with_its_donors_numbered": "[O-:1]P([O-:2])(=[O:3])OP([O-:4])([O-:5])=[O:6]"}, "about": "An equilibrium in water at 25 °C and infinite dilution, of the sort that decides what wet etches, cleans and polishes dissolve and keep in solution. A complex here has one central atom, and is given in its lowest form found, with whatever number of bound waters that has. Ions and ligands are crossed to fill series, so many of these species would really precipitate, polymerise or react further, or form too slowly to be seen, and none of that is considered.", "series": ["Binding of P₂O₇⁴⁻, to give M(III) with 1 × pyrophosphate, at a net charge of −1", "Binding of L, with a charge of −4, to give Fe(III) with 1 × L, at a net charge of −1", "Binding of P₂O₇⁴⁻, to give Fe(III) with n × pyrophosphate, at a net charge of +3 − 4n"], "method": {"solvent": "There are two models of the water, both inside a continuum. The fuller one gives each solute 12 explicit outer waters, beyond any that are bound to its centre. The other has no outer waters. The continuum has no hydrogen bonds, and hydrates small or highly charged ions too weakly, so without outer waters a reaction that neutralises charge is often too favourable by many powers of ten.", "structures": "The learned potential OrbMol-v2, with a cheap continuum and corrections from DFT, searched the number of bound waters, the donors, the protons' places, the shape and the conformation. The lowest forms were then relaxed in B3LYP-D4 by PySCF, in C-PCM water with SMD's radii, with def2-SVP on H to F, def2-TZVP on heavier atoms (less the main groups' f functions), and diffuse functions on N, chalcogens and halogens. They were ranked by their free energy in ωB97M-V, the main method, less 8 kJ/mol for each bound water, which is our estimate of its gain from outer waters. The lowest was given outer waters, as were any close second and any likely form with one or two more bound waters, which may last only among outer ones. The lowest of those was then taken, by that method and the potential's vibrations, or by DFT's own where those were in doubt. It's used in every method. The model with no outer waters uses the form from which that cluster was begun, which needn't be its own lowest. Except under its clusters, a species is described below as it is with no outer waters.", "outer_waters": "The learned potential searched about 250 arrangements of the outer waters on that form, and B3LYP-D4 relaxed the whole of the likeliest cluster in which the solute keeps its protons and ligands. Its vibrations are from one-sided differences of DFT's forces, less the potential's estimate of their anharmonic error. A solute X has the chemical potential of X(H₂O)₁₂, less that of (H₂O)₁₂ at a twelfth of the liquid's concentration. One minimum so stands for the liquid's many arrangements. Bound waters may come off as it relaxes, which leaves more than 12 outer ones, and those further ones are subtracted at water's own chemical potential. The solute's conformation isn't searched again among the waters, so it may keep an inner hydrogen bond that they would really open. A free ligand, or an ion with only water's ligands, usually has the mean of two or three independent searches. Any CCSD(T) value with outer waters is ωB97M-V's, plus what CCSD(T) changes in the reaction without them, in which each proton is for this counted as H₃O⁺ less H₂O. There is none if a species has another form among the waters.", "free_energies": "All methods share the terms for nuclear motion: a rigid rotor with B3LYP-D4's unscaled harmonic vibrations, from differences of its forces, with Grimme's free-rotor entropy for modes under about 100 cm⁻¹. Small imaginary wavenumbers, which waters' nearly free turns often give, count as real. The terms include the spin's multiplicity and the symmetry number, which for a complex and its clusters is that of its donors on the nearest ideal polyhedron, halved if it's chiral and its ligand isn't. A linear complex has the whole molecule's, if that is larger. Other forms, conformers and orbital degeneracy aren't counted. Solutes are at 1 mol/L, and water is the pure liquid.", "stand_ins": "So it searched again, with a closed-shell element standing in for the centre, for the forms and outer waters of [Fe(HP₂O₇)(OH)(H₂O)₃]⁻. DFT relaxed both results with the real element, and the second was taken if it was clearly lower or a new form.", "energies": "Final energies are single points by PySCF, in the def2-TZVPD basis with density fitting, in SMD's continuum of water at 25 °C, with SMD18's radii for Br and I and at least 2 Å for each metal. Elements past Kr have def2's scalar-relativistic core potentials, and there is no other relativity, no spin–orbit coupling and no counterpoise correction. The second continuum is C-PCM, with 1.2 times the van der Waals radii (1.32 Å for H, and at least 2.4 Å for metals) and no surface tensions. The values in a vacuum are on the same structures. There most ions with two or more negative charges don't bind their last electrons, which only the basis holds in. Open shells are unrestricted. Several fillings of the centre's open shell were tried where its levels lie close.", "water": "With outer waters, a water molecule's chemical potential is the step from (H₂O)₁₂ to (H₂O)₁₃, by the means of about 16 searches of each. Without them, it's that of one molecule in the continuum, at 55.34 mol/L.", "properties": "Charges, spins and Wiberg's bond orders are of ωB97M-V's orbitals in SMD, in intrinsic atomic orbitals that are built on the free atoms' Hartree–Fock orbitals. The frontier levels are that calculation's too, where the lowest empty one is often a diffuse state, and the dipole is about the centre of mass.", "tests": "Of 464 species that were searched again with twice the starts, 13 came out over 14 kJ/mol lower with outer waters, which is 2.5 powers of ten in a constant, and 13 as much higher. The largest fall was 25 kJ/mol. Of 925 searches of outer waters on ions that had several, 1 ended over 25 kJ/mol above their middle one, or the lower of two. Such a stray is left out, but wouldn't be noticed in a complex with a ligand, which nearly always has only one. In 189 reactions with no outer waters, ωB97M-V/def2-QZVPPD was 2.9 kJ/mol from the main method on average (4.2% of their free energies' mean size). In 189 reactions with no outer waters, ωB97M-V by Psi4 was 0.9 kJ/mol from the main method on average (1.3% of their free energies' mean size).", "runs": "The runs below include those on rival forms, whose warnings needn't apply to the forms that are used."}, "results": [{"model": "with 12 outer waters", "equation": "[Fe(H₂O)₆]³⁺ + P₂O₇⁴⁻ ⇌ [Fe(HP₂O₇)(OH)(H₂O)₃]⁻ + 2 H₂O", "known_error": "Against 553 binding constants that were measured, or follow from measured constants, ωB97M-V's values with 12 outer waters were 2.5 powers of ten off on average (50% of their mean size), with a mean error of +1.8. The other methods' average misses were: PBE0-D3(BJ) 3.3, r²SCAN-D4 2.9, CCSD(T) 2.5 (on 131). Between like-charged cases that differ only in the ion or the ligand, the 2741 changes were off by 67% of their measured mean size, and 92% of the 1754 of a power of ten or more had the right sign. Within one oxidation state, the 2708 changes were off by 67% of their measured mean size, and 92% of the 1736 of a power of ten or more had the right sign. The check of ωB97M-V, whose marks were 2 powers of ten, 50% and 85%, was missed. For the 172 with a ligand that we class, like this one, as binding by two donors, the mean error was +2.3, with a standard deviation of 1.8. For the 6 with this case's charges, the mean error was +11.4, with a standard deviation of 2.8. For the 19 with this ion, the mean error was +2.4, with a standard deviation of 4.2. For the 2 with this ligand, the mean error was +4.5.", "scatter": "Independent searches of one solute's outer waters scatter by about 6 kJ/mol, which here is a standard deviation of about 1.3 in the value.", "log₁₀ K of binding": {"ωB97M-V": 15.8, "PBE0-D3(BJ)": 16.3, "r²SCAN-D4": 15.6}, "agreement": "The 3 methods agree in sign, and span 0.7, or 4% of ωB97M-V's value. They share the structures and the model of the water, whose errors aren't in that spread."}, {"model": "with no outer waters", "equation": "[Fe(H₂O)₆]³⁺ + P₂O₇⁴⁻ ⇌ [Fe(HP₂O₇)(OH)(H₂O)₃]⁻ + 2 H₂O", "known_error": "Against 553 binding constants that were measured, or follow from measured constants, ωB97M-V's values with no outer waters were 9.3 powers of ten off on average (185% of their mean size), with a mean error of +9.3. The other methods' average misses were: PBE0-D3(BJ) 10.0, r²SCAN-D4 10.1, LC-ωPBE-D3(BJ) 10.4, CCSD(T) 9.1 (on 188). Between like-charged cases that differ only in the ion or the ligand, the 2741 changes were off by 121% of their measured mean size, and 93% of the 1754 of a power of ten or more had the right sign. Within one oxidation state, the 2708 changes were off by 120% of their measured mean size, and 93% of the 1736 of a power of ten or more had the right sign. The check of ωB97M-V, whose marks were 2 powers of ten, 50% and 85%, was missed. For the 172 with a ligand that we class, like this one, as binding by two donors, the mean error was +9.8, with a standard deviation of 4.6. For the 6 with this case's charges, the mean error was +37.6, with a standard deviation of 11.6. For the 19 with this ion, the mean error was +18.2, with a standard deviation of 9.7. For the 2 with this ligand, the mean error was +19.2.", "log₁₀ K of binding": {"ωB97M-V": 50.2, "PBE0-D3(BJ)": 52.2, "r²SCAN-D4": 53.5, "LC-ωPBE-D3(BJ)": 51.4}, "agreement": "The 4 methods agree in sign, and span 3.3, or 7% of ωB97M-V's value. They share the structures and the model of the water, whose errors aren't in that spread.", "in_another_continuum": {"ωB97M-V in C-PCM": 78.8}}], "free_energy's_parts_kJ_per_mol": {"ωB97M-V energy in a vacuum": -4902.4, "ωB97M-V SMD solvation": 4626.3, "B3LYP-D4 nuclear motion, with spin and symmetry": -10.2, "total with no outer waters": -286.4, "ωB97M-V change to the model with outer waters": 196.2, "total with 12 outer waters": -90.1}, "species": [{"species": "[Fe(H₂O)₆]³⁺", "spin": "sextet", "spins_tried": ["sextet"], "ωB97M-V_⟨S²⟩": 8.754, "coordination_number": 6, "shape": "octahedral", "bonds_to_the_centre": [{"donor": "H₂O", "B3LYP-D4_lengths_Å": [2.031, 2.032, 2.033, 2.034, 2.035, 2.036], "ωB97M-V_bond_orders": [0.27, 0.26, 0.27, 0.27, 0.27, 0.27]}], "ωB97M-V_charges_e": {"Fe": 2.03, "H₂O, on average": 0.16}, "ωB97M-V_spin_on_the_centre": 4.42, "most_positive_proton": {"on": "O", "ωB97M-V_charge_e": 0.46, "B3LYP-D4_bond_length_Å": 0.974}, "ωB97M-V_levels_eV": {"highest filled": -12.939, "lowest empty": -2.692}, "ωB97M-V_dipole_D": 3.85, "ωB97M-V_SMD_solvation_energy_kJ_per_mol": -1959.8, "B3LYP-D4_zero_point_energy_kJ_per_mol": 389.2, "symmetry_number": 24, "searched": {"relaxations by the learned potential": 264, "constitutions ranked by DFT": 7, "forms that DFT began to relax": 4}, "its_clusters_with_outer_waters": [{"hydrogen_bonds_given_to_the_outer_waters": 12, "hydrogen_bonds_taken_from_them": 2, "ωB97M-V_charge_on_them_e": 1.03, "B3LYP-D4_bonds_to_the_centre_Å": {"H₂O": [2.023, 2.024, 2.038, 2.044, 2.055, 2.057]}, "ωB97M-V_chemical_potential_less_that_with_no_outer_waters_kJ_per_mol": -102.1}, {"hydrogen_bonds_given_to_the_outer_waters": 12, "hydrogen_bonds_taken_from_them": 1, "ωB97M-V_charge_on_them_e": 1.04, "B3LYP-D4_bonds_to_the_centre_Å": {"H₂O": [2.01, 2.022, 2.025, 2.03, 2.066, 2.083]}, "ωB97M-V_chemical_potential_less_that_with_no_outer_waters_kJ_per_mol": -101.3}, {"hydrogen_bonds_given_to_the_outer_waters": 12, "hydrogen_bonds_taken_from_them": 1, "ωB97M-V_charge_on_them_e": 1.06, "B3LYP-D4_bonds_to_the_centre_Å": {"H₂O": [2.021, 2.022, 2.025, 2.046, 2.066, 2.074]}, "ωB97M-V_chemical_potential_less_that_with_no_outer_waters_kJ_per_mol": -102.6}]}, {"species": "P₂O₇⁴⁻", "spin": "singlet", "ωB97M-V_most_negative_donor's_charge_e": -1.22, "ωB97M-V_levels_eV": {"highest filled": -8.695, "lowest empty": 1.201}, "ωB97M-V_dipole_D": 1.78, "ωB97M-V_SMD_solvation_energy_kJ_per_mol": -3196.1, "B3LYP-D4_zero_point_energy_kJ_per_mol": 72.6, "symmetry_number": 2, "searched": {"relaxations by the learned potential": 220, "constitutions ranked by DFT": 1, "forms that DFT began to relax": 5}, "its_clusters_with_outer_waters": [{"hydrogen_bonds_given_to_the_outer_waters": 0, "hydrogen_bonds_taken_from_them": 14, "ωB97M-V_charge_on_them_e": -1.09, "ωB97M-V_chemical_potential_less_that_with_no_outer_waters_kJ_per_mol": -116.8}, {"hydrogen_bonds_given_to_the_outer_waters": 0, "hydrogen_bonds_taken_from_them": 16, "ωB97M-V_charge_on_them_e": -1.15, "ωB97M-V_chemical_potential_less_that_with_no_outer_waters_kJ_per_mol": -116.4}, {"hydrogen_bonds_given_to_the_outer_waters": 0, "hydrogen_bonds_taken_from_them": 14, "ωB97M-V_charge_on_them_e": -1.08, "ωB97M-V_chemical_potential_less_that_with_no_outer_waters_kJ_per_mol": -119.3}]}, {"species": "[Fe(HP₂O₇)(OH)(H₂O)₃]⁻", "spin": "sextet", "spins_tried": ["sextet"], "ωB97M-V_⟨S²⟩": 8.756, "coordination_number": 6, "shape": "octahedral", "opposite_each_other": ["H₂O and OH", "H₂O and phosphoryl O of HP₂O₇", "H₂O and phosphoryl O of HP₂O₇"], "bonds_to_the_centre": [{"donor": "phosphoryl O of HP₂O₇", "B3LYP-D4_lengths_Å": [1.947, 2.004], "ωB97M-V_bond_orders": [0.38, 0.3]}, {"donor": "OH", "B3LYP-D4_lengths_Å": [1.869], "ωB97M-V_bond_orders": [0.59]}, {"donor": "H₂O", "B3LYP-D4_lengths_Å": [2.154, 2.179, 2.202], "ωB97M-V_bond_orders": [0.18, 0.16, 0.16]}], "ωB97M-V_charges_e": {"Fe": 1.89, "HP₂O₇": -2.48, "H₂O, on average": 0.07, "OH": -0.63}, "ωB97M-V_spin_on_the_centre": 4.3, "the_ligands'_movable_protons_are_on": {"phosphoryl O": 1}, "most_positive_proton": {"on": "O", "ωB97M-V_charge_e": 0.438, "B3LYP-D4_bond_length_Å": 0.971}, "ωB97M-V_levels_eV": {"highest filled": -10.123, "lowest empty": -0.766}, "ωB97M-V_dipole_D": 27.94, "ωB97M-V_SMD_solvation_energy_kJ_per_mol": -468.1, "B3LYP-D4_zero_point_energy_kJ_per_mol": 339.0, "symmetry_number": 1, "searched": {"relaxations by the learned potential": 1056, "constitutions ranked by DFT": 116, "forms that DFT began to relax": 30}, "other_forms": [{"form": "[Fe(H₂P₂O₇)(OH)₂(H₂O)₂]⁻", "spin": "sextet", "shape": "octahedral", "donors": {"phosphoryl O of H₂P₂O₇": 2, "OH": 2, "H₂O": 2}, "the_ligands'_movable_protons_are_on": {"phosphoryl O": 2}, "free_energy_above_it_with_no_outer_waters_kJ_per_mol": {"ωB97M-V": 5.6, "PBE0-D3(BJ)": 4.9, "r²SCAN-D4": 3.4, "LC-ωPBE-D3(BJ)": 5.6}}, {"form": "[Fe(P₂O₇)(H₂O)₄]⁻", "spin": "sextet", "shape": "octahedral", "donors": {"phosphoryl O of P₂O₇": 2, "H₂O": 4}, "free_energy_above_it_with_no_outer_waters_kJ_per_mol": {"ωB97M-V": 6.7, "PBE0-D3(BJ)": 3.4, "r²SCAN-D4": 2.5, "LC-ωPBE-D3(BJ)": 5.3}}], "B3LYP-D4_harmonic_wavenumbers_cm⁻¹": "59 72 82 86 106 120 133 143 154 162 168 183 186 207 222 232 240 266 286 292 313 326 342 402 410 422 437 448 467 483 522 539 547 580 581 591 597 642 658 695 838 867 938 951 1023 1028 1153 1199 1254 1556 1574 1596 3193 3382 3741 3742 3795 3799 3818 3824", "B3LYP-D4_atoms_Å": "Fe 0.000 0.000 0.000; O 0.440 -4.429 -0.038; P -0.420 -3.228 0.040; O 0.258 -1.930 0.475; O -1.666 -3.507 1.000; O -1.117 -2.928 -1.380; P -2.128 -1.629 -1.630; O -1.159 -0.417 -1.508; O -3.079 -1.652 -0.443; O -2.693 -1.796 -2.996; O -1.831 0.011 1.223; O 1.581 0.363 -0.929; O 0.895 0.395 1.948; O -0.517 2.091 -0.015; H -2.410 -2.898 0.757; H -2.456 -0.590 0.729; H -1.695 -0.400 2.091; H 2.334 0.686 -0.411; H 1.441 1.197 1.985; H 1.473 -0.329 2.243; H -1.101 2.360 0.714; H 0.228 2.714 -0.013", "forms_compared_with_outer_waters": {"about": "Each is from its own search, and as DFT left it. Their free energies are by ωB97M-V and the learned potential's vibrations, and are unsure by about 10 kJ/mol. ", "forms": [{"form": "[Fe(HP₂O₇)(OH)(H₂O)₃]⁻", "spin": "sextet", "shape": "octahedral", "donors": {"phosphoryl O of HP₂O₇": 2, "H₂O": 3, "OH": 1}, "the_ligands'_movable_protons_are_on": {"phosphoryl O": 1}, "free_energy_kJ_per_mol": 0}, {"form": "[Fe(H₂P₂O₇)(OH)₂(H₂O)₂]⁻", "spin": "sextet", "shape": "octahedral", "donors": {"phosphoryl O of H₂P₂O₇": 2, "OH": 2, "H₂O": 2}, "the_ligands'_movable_protons_are_on": {"phosphoryl O": 2}, "free_energy_kJ_per_mol": 4}]}, "its_clusters_with_outer_waters": [{"hydrogen_bonds_given_to_the_outer_waters": 5, "hydrogen_bonds_taken_from_them": 8, "ωB97M-V_charge_on_them_e": -0.11, "B3LYP-D4_bonds_to_the_centre_Å": {"phosphoryl O of HP₂O₇": [2.006, 2.024], "OH": [1.885], "H₂O": [2.091, 2.146, 2.156]}, "ωB97M-V_chemical_potential_less_that_with_no_outer_waters_kJ_per_mol": -41.4}], "the_first_cluster's_B3LYP-D4_atoms_Å": "Fe 0.000 0.000 0.000; O 0.967 -3.600 -2.494; P 0.017 -2.841 -1.639; O 0.618 -1.777 -0.746; O -0.806 -3.875 -0.737; O -1.108 -2.141 -2.540; P -2.275 -1.159 -1.890; O -1.483 0.055 -1.349; O -2.874 -1.968 -0.753; O -3.175 -0.803 -3.035; O -1.404 -0.983 1.292; O 1.265 1.058 -0.912; O 1.362 -0.449 1.610; O -0.666 1.666 1.075; H -1.659 -3.471 -0.444; H -2.048 -1.467 0.723; H -1.089 -1.612 1.997; H 2.192 0.730 -0.861; H 1.908 0.318 1.847; H 1.999 -1.163 1.358; H -1.665 1.752 1.132; H -0.325 2.503 0.673; O 1.000 -4.180 1.630; H 1.717 -3.559 1.381; H 0.409 -4.201 0.856; O 3.486 -3.772 -1.381; H 2.604 -3.730 -1.821; H 3.631 -4.714 -1.208; O 3.843 -0.046 -0.693; H 4.462 0.520 -0.208; H 3.682 -0.808 -0.098; O 0.598 3.582 -0.400; H 1.007 2.717 -0.685; H 1.304 4.062 0.058; O -3.300 2.021 1.027; H -3.236 2.371 0.108; H -3.815 1.187 0.907; O -0.629 -2.690 3.215; H -0.102 -2.231 3.887; H 0.016 -3.260 2.723; O 3.160 -2.384 0.893; H 3.900 -2.589 1.484; H 3.308 -2.921 0.064; O -5.142 0.907 -2.255; H -5.907 0.953 -2.848; H -4.521 0.247 -2.654; O -2.869 2.503 -1.679; H -2.294 1.708 -1.631; H -3.725 2.142 -1.988; O -4.833 -0.210 0.334; H -5.111 0.189 -0.519; H -4.195 -0.903 0.059; O 0.988 -6.386 -2.438; H 0.569 -6.627 -1.599; H 0.950 -5.404 -2.454; O -3.535 -2.575 -5.105; H -3.427 -1.936 -4.361; H -4.386 -2.343 -5.504"}], "run_times": ["a search by a learned potential (OrbMol-v2, with a cheap continuum), with single points by B3LYP-D4 in C-PCM water in PySCF, 2 runs (3 to 22 atoms): 18 to 140 s each on 8 vCPUs (AMD EPYC, Intel Xeon).", "relaxation of the likeliest forms by B3LYP-D4 in C-PCM water, in PySCF, 2 runs (9 to 22 atoms): 200 to 554 s each on 8 vCPUs (AMD EPYC).", "a search by a learned potential (OrbMol-v2, with a cheap continuum), with single points and forces by B3LYP-D4 in C-PCM water in PySCF (22 atoms): 166 s on 8 vCPUs (AMD EPYC).", "relaxation of the likeliest forms by B3LYP-D4 in C-PCM water, in PySCF (3 atoms): 17 s on 4 vCPUs (AMD EPYC).", "vibrations by B3LYP-D4 in C-PCM water, in PySCF, 2 runs (3 to 9 atoms): 5 to 274 s each on 4 vCPUs (AMD EPYC).", "def2-TZVPD single points in PySCF, in four functionals in SMD water, and in ωB97M-V also in C-PCM and a vacuum, 11 runs (3 to 22 atoms): 11 to 1,400 s each on 4 vCPUs (AMD EPYC, Intel Xeon).", "vibrations by B3LYP-D4 in C-PCM water, in PySCF, 4 runs (19 to 22 atoms): 302 to 2,067 s each on 16 vCPUs (AMD EPYC, Intel Xeon).", "a search of outer waters by a learned potential (OrbMol-v2, with a cheap continuum), 8 runs (45 to 58 atoms): 717 to 1,309 s each on 32 vCPUs (AMD EPYC, Intel Xeon).", "relaxation with outer waters by B3LYP-D4 in C-PCM water, in PySCF, 6 runs (45 to 55 atoms): 857 to 1,776 s each on 16 vCPUs (AMD EPYC, Intel Xeon).", "vibrations with outer waters by B3LYP-D4 in C-PCM water, in PySCF, 20 runs (45 to 58 atoms): 1,165 to 4,788 s each on 32 vCPUs (AMD EPYC, Intel Xeon).", "def2-TZVPD single points in PySCF, in three functionals in SMD water, 6 runs (45 to 55 atoms): 686 to 1,897 s each on 16 vCPUs (AMD EPYC, Intel Xeon).", "a search by a learned potential (OrbMol-v2, with a cheap continuum), with single points by B3LYP-D4 in C-PCM water in PySCF (9 atoms): 36 s on 16 vCPUs (Intel Xeon).", "a search by a learned potential (OrbMol-v2, with a cheap continuum), with single points and forces by B3LYP-D4 in C-PCM water in PySCF, 2 runs (25 atoms): 935 to 1,165 s each on 16 vCPUs (AMD EPYC).", "relaxation of the likeliest forms by B3LYP-D4 in C-PCM water, in PySCF, 4 runs (22 to 25 atoms): 632 to 1,434 s each on 16 vCPUs (AMD EPYC, Intel Xeon).", "a search by a learned potential (OrbMol-v2, with a cheap continuum and a closed-shell stand-in for the centre), with single points and forces by B3LYP-D4 in C-PCM water in PySCF, 2 runs (22 to 25 atoms): 937 to 1,175 s each on 16 vCPUs (AMD EPYC, Intel Xeon).", "def2-TZVPD single points in PySCF, in four functionals in SMD water, and in ωB97M-V also in C-PCM and a vacuum, 7 runs (22 atoms): 822 to 1,330 s each on 8 vCPUs (AMD EPYC, Intel Xeon).", "relaxation with outer waters by B3LYP-D4 in C-PCM water, in PySCF, 4 runs (58 atoms): 1,339 to 3,172 s each on 32 vCPUs (AMD EPYC).", "a search of outer waters by a learned potential (OrbMol-v2, with a cheap continuum), with a closed-shell stand-in for the centre, 2 runs (58 atoms): 1,019 to 2,355 s each on 32 vCPUs (AMD EPYC, Intel Xeon).", "def2-TZVPD single points in PySCF, in three functionals in SMD water, 2 runs (58 atoms): 1,755 to 2,228 s each on 32 vCPUs (AMD EPYC, Intel Xeon)."]}